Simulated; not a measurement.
{"title": "Pb in place of Si, by its depth in Si(001)-2×1, strained by +1.5% in its plane", "sort": "surface segregation", "process": "epitaxy on Si from the vapour, or its doping, pretreatment or contamination", "equation": "Pb (deep) + Si (shallow) → Pb (shallow) + Si (deep)", "surface": "Si(001)-2×1, strained by +1.5% in its plane: rows of dimers, eight to a cell. It is clean.", "series": [{"series": "surface segregation, as the dopant changes (crystal: Si; face: (001)-2×1; cover: none; strain: strained by +1.5% in its plane)", "what_changes": "the dopant", "here": "Pb"}, {"series": "surface segregation, as the strain changes (dopant: Pb; crystal: Si; face: (001)-2×1; cover: none)", "what_changes": "the strain", "here": "strained by +1.5% in its plane"}, {"series": "surface segregation, as the cover changes (dopant: Pb; crystal: Si; face: (001)-2×1; strain: strained by +1.5% in its plane)", "what_changes": "the cover", "here": "none"}], "method": {"slab": "The slab has 14 atomic layers, and was built, before its strain, at the bulk's r²SCAN+rVV10 lattice constants. Its lowest two layers are held, as is the underside's ending of H. The top's reconstruction and cover were chosen, and weren't tested against others. The dopant was relaxed from the lattice's sites. No other form, such as an interstitial, was searched for. For this record DFT relaxed all but the 64 held atoms of the slab's 256 (PbSi₂₂₃H₃₂), in a periodic cell of 15.61 by 15.61 Å at 90° (2.44 nm²) that is 30 Å high.", "dft": "Plane-wave PAW DFT in our DFT code, with a cutoff of 510 eV (around which the plane waves fade out), the single k-point (0.25, 0.25), Gaussian smearing of 0.02 eV and a dipole correction. Structures were converged on r²SCAN+rVV10's own forces, to 0.03 eV/Å unless a doubt says otherwise, by our optimiser, in which a learned potential only chooses the next point. Each energy is then a single point with a search for lower electronic states, magnetic ones included. The values in HSE06-D3(BJ), rev-vdW-DF2 and RPBE are such single points on r²SCAN+rVV10's structures, and not those methods' own minima or saddles. RPBE has no dispersion term, so can put a state that dispersion binds, as it does a large adsorbed molecule, far too high.", "search": "Each slab was relaxed by DFT from the built lattice, with no search for rebuilt forms, so a lower form may exist."}, "known_errors": ["This sort of step missed our check against measurements. Against 6 measured segregation enthalpies on Si(001) and Ge(001), r²SCAN+rVV10 was off by 0.29 eV on average (53% of their mean size), and too low in 4. On the same structures the error was 0.30 eV (53%) in HSE06-D3(BJ), 0.26 eV (47%) in rev-vdW-DF2, 0.28 eV (51%) in RPBE. Of 9 differences over 0.3 eV between those cases, r²SCAN+rVV10 had the right sign in 8, and was off by 0.39 eV (72%) on average. The references are all one laboratory's, from growth that may not have reached equilibrium, and no compound was checked.", "On our structures, mostly of non-metals, VASP's single points repeated 133 of r²SCAN+rVV10's barriers to 0.008 eV on average (1% of their mean size), and 159 reaction energies to 0.012 eV (1%). A finer k-mesh moved such values by under 0.01 eV on average (under 1%), and by 0.17 eV at most.", "Segregation energies can depend more on the k-mesh than that average, where the dopant gives a carrier. A dopant can also give its carrier to the surface's own states, and its energy then needn't have levelled off by the deep reference's layer.", "Energies are electronic ones, extrapolated to no smearing, with no zero-point, thermal or entropy terms and no spin–orbit coupling. They hold for this slab and coverage, and the slab's size wasn't varied for this case."], "values": [{"quantity": "segregation energy to the top atomic layer", "definition": "The neutral slab's energy with the Pb atom there, less that with it in the ninth atomic layer, so it's negative where the shallower site is favoured. There is one Pb atom to 244 Å² of the face, so neither state is the dilute bulk's.", "eV": {"r²SCAN+rVV10": -1.66, "HSE06-D3(BJ)": -1.54, "rev-vdW-DF2": -1.73, "RPBE": -1.82}, "agreement": "The slab's 3 methods with dispersion agree on the sign, and span 0.19 eV, or 11% of r²SCAN+rVV10's value. RPBE, without dispersion, has the same sign as r²SCAN+rVV10."}, {"quantity": "segregation energy to the second atomic layer", "definition": "As for the value before, at this site.", "eV": {"r²SCAN+rVV10": -0.46, "HSE06-D3(BJ)": -0.38, "rev-vdW-DF2": -0.54, "RPBE": -0.55}, "agreement": "The slab's 3 methods with dispersion agree on the sign, and span 0.16 eV, or 35% of r²SCAN+rVV10's value. RPBE, without dispersion, has the same sign as r²SCAN+rVV10."}, {"quantity": "segregation energy to the third atomic layer (between the dimer rows)", "definition": "As for the value before, at this site.", "eV": {"r²SCAN+rVV10": -0.45, "HSE06-D3(BJ)": -0.41, "rev-vdW-DF2": -0.44, "RPBE": -0.46}, "agreement": "The slab's 3 methods with dispersion agree on the sign, and span 0.04 eV, or 9% of r²SCAN+rVV10's value. RPBE, without dispersion, has the same sign as r²SCAN+rVV10."}, {"quantity": "segregation energy to the third atomic layer (under a dimer row)", "definition": "As for the value before, at this site.", "eV": {"r²SCAN+rVV10": -0.2, "HSE06-D3(BJ)": -0.01, "rev-vdW-DF2": -0.24, "RPBE": -0.22}, "agreement": "The slab's 3 methods with dispersion agree on the sign, and span 0.23 eV, or 115% of r²SCAN+rVV10's value. RPBE, without dispersion, has the same sign as r²SCAN+rVV10."}, {"quantity": "segregation energy to the fourth atomic layer (between the dimer rows)", "definition": "As for the value before, at this site.", "eV": {"r²SCAN+rVV10": -0.33, "HSE06-D3(BJ)": -0.31, "rev-vdW-DF2": -0.32, "RPBE": -0.32}, "agreement": "The slab's 3 methods with dispersion agree on the sign, and span 0.02 eV, or 6% of r²SCAN+rVV10's value. RPBE, without dispersion, has the same sign as r²SCAN+rVV10."}, {"quantity": "segregation energy to the fourth atomic layer (under a dimer row)", "definition": "As for the value before, at this site.", "eV": {"r²SCAN+rVV10": 0.1, "HSE06-D3(BJ)": 0.18, "rev-vdW-DF2": 0.07, "RPBE": 0.05}, "agreement": "The slab's 3 methods with dispersion agree on the sign, and span 0.11 eV. RPBE, without dispersion, has the same sign as r²SCAN+rVV10."}, {"quantity": "segregation energy to the sixth atomic layer", "definition": "As for the value before, at this site.", "eV": {"r²SCAN+rVV10": -0.03, "HSE06-D3(BJ)": -0.02, "rev-vdW-DF2": -0.03, "RPBE": -0.03}, "agreement": "The slab's 3 methods with dispersion agree on the sign, and span 0.01 eV."}], "notes": ["HSE06-D3(BJ)'s values are less sure, since the program warned of the state “Pb in the top atomic layer”, the state “Pb in the second atomic layer”, the state “Pb in the third atomic layer (between the dimer rows)”, the state “Pb in the third atomic layer (under a dimer row)”, the state “Pb in the fourth atomic layer (between the dimer rows)”, the state “Pb in the fourth atomic layer (under a dimer row)” and the state “Pb in the sixth atomic layer” (dispersion reference change)."], "states": {"about": "All of these are r²SCAN+rVV10's, unless a key names another method. An atom's number is its place in the cell, and a bonded neighbour is any atom within about 1.3 times the sum of the covalent radii, which at a saddle can be a mere contact. Bader's charges are left out where their basins were doubtful, and on a slab with covalent bonds between like atoms, where their signs can mislead. Löwdin's are on another scale, and are too positive by the electrons that their orbitals miss, as their mean shows. A slab's gap and edges are those of the whole thin slab at its k-points, surface states and underside included, so they aren't the material's own. Those points omit Γ, so they can overstate even the slab's gap, and serve only to compare states. The dipole is the whole cell's, and is positive where its positive end is on top.", "each": [{"state": "Pb in the top atomic layer", "formula": "PbSi₂₂₃H₃₂", "forms_relaxed_by_dft": 2, "bonded_neighbours_Å": {"Pb11": "Si27 2.78, Si23 2.78, Si12 2.80"}, "loewdin_charges_e": {"Pb11": 0.09, "mean of all atoms": 0.04}, "gap_eV": {"r²SCAN+rVV10": 0.42, "HSE06-D3(BJ)": 0.79}, "band_edges_from_the_vacuum_eV": {"r²SCAN+rVV10": {"highest_filled": -5.12, "lowest_empty": -4.7}, "HSE06-D3(BJ)": {"highest_filled": -5.27, "lowest_empty": -4.48}}, "dipole_e_Å": -0.16, "positions_Å": "Pb11 8.35 7.80 25.10; Si12 10.91 7.80 23.99; Si23 7.87 5.88 23.14; Si27 7.87 9.72 23.14"}, {"state": "Pb in the second atomic layer", "formula": "PbSi₂₂₃H₃₂", "forms_relaxed_by_dft": 4, "bonded_neighbours_Å": {"Pb23": "Si11 2.60, Si38 2.66, Si7 2.66, Si39 2.80"}, "loewdin_charges_e": {"Pb23": 0.14, "mean of all atoms": 0.04}, "gap_eV": {"r²SCAN+rVV10": 0.44, "HSE06-D3(BJ)": 0.82}, "band_edges_from_the_vacuum_eV": {"r²SCAN+rVV10": {"highest_filled": -5.26, "lowest_empty": -4.81}, "HSE06-D3(BJ)": {"highest_filled": -5.42, "lowest_empty": -4.6}}, "dipole_e_Å": -0.33, "positions_Å": "Si7 8.63 3.51 24.84; Si11 8.91 7.87 23.97; Pb23 7.69 5.62 23.51; Si38 5.65 5.84 21.82; Si39 9.77 5.90 21.66"}, {"state": "Pb in the third atomic layer (between the dimer rows)", "formula": "PbSi₂₂₃H₃₂", "forms_relaxed_by_dft": 2, "bonded_neighbours_Å": {"Pb38": "Si22 2.63, Si23 2.63, Si54 2.64, Si58 2.64"}, "loewdin_charges_e": {"Pb38": 0.1, "mean of all atoms": 0.04}, "gap_eV": {"r²SCAN+rVV10": 0.44, "HSE06-D3(BJ)": 0.82}, "band_edges_from_the_vacuum_eV": {"r²SCAN+rVV10": {"highest_filled": -5.25, "lowest_empty": -4.81}, "HSE06-D3(BJ)": {"highest_filled": -5.42, "lowest_empty": -4.6}}, "dipole_e_Å": -0.31, "positions_Å": "Si22 3.57 5.99 23.34; Si23 8.14 5.71 23.34; Pb38 5.85 5.85 22.05; Si54 5.82 3.76 20.44; Si58 5.88 7.95 20.44"}, {"state": "Pb in the third atomic layer (under a dimer row)", "formula": "PbSi₂₂₃H₃₂", "forms_relaxed_by_dft": 2, "bonded_neighbours_Å": {"Pb39": "Si55 2.61, Si59 2.61, Si24 2.74, Si23 2.74, Si8 3.13, Si11 3.14"}, "loewdin_charges_e": {"Pb39": 0.19, "mean of all atoms": 0.04}, "gap_eV": {"r²SCAN+rVV10": 0.32, "HSE06-D3(BJ)": 0.64}, "band_edges_from_the_vacuum_eV": {"r²SCAN+rVV10": {"highest_filled": -5.15, "lowest_empty": -4.84}, "HSE06-D3(BJ)": {"highest_filled": -5.27, "lowest_empty": -4.63}}, "dipole_e_Å": -0.41, "positions_Å": "Si8 10.76 3.98 23.94; Si11 8.74 7.73 23.94; Si23 7.70 5.73 23.44; Si24 11.81 5.97 23.44; Pb39 9.75 5.85 21.64; Si55 9.69 3.69 20.16; Si59 9.82 8.01 20.16"}, {"state": "Pb in the fourth atomic layer (between the dimer rows)", "formula": "PbSi₂₂₃H₃₂", "forms_relaxed_by_dft": 2, "bonded_neighbours_Å": {"Pb58": "Si75 2.62, Si42 2.62, Si38 2.63, Si74 2.63"}, "loewdin_charges_e": {"Pb58": 0.09, "mean of all atoms": 0.04}, "gap_eV": {"r²SCAN+rVV10": 0.42, "HSE06-D3(BJ)": 0.8}, "band_edges_from_the_vacuum_eV": {"r²SCAN+rVV10": {"highest_filled": -5.25, "lowest_empty": -4.83}, "HSE06-D3(BJ)": {"highest_filled": -5.41, "lowest_empty": -4.62}}, "dipole_e_Å": -0.32, "positions_Å": "Si38 5.85 5.66 22.10; Si42 5.85 9.94 22.10; Pb58 5.90 7.80 20.58; Si74 3.84 7.80 18.94; Si75 7.93 7.80 18.94"}, {"state": "Pb in the fourth atomic layer (under a dimer row)", "formula": "PbSi₂₂₃H₃₂", "forms_relaxed_by_dft": 2, "bonded_neighbours_Å": {"Pb59": "Si76 2.56, Si75 2.60, Si43 2.62, Si39 2.62"}, "loewdin_charges_e": {"Pb59": 0.06, "mean of all atoms": 0.04}, "gap_eV": {"r²SCAN+rVV10": 0.35, "HSE06-D3(BJ)": 0.71}, "band_edges_from_the_vacuum_eV": {"r²SCAN+rVV10": {"highest_filled": -5.2, "lowest_empty": -4.85}, "HSE06-D3(BJ)": {"highest_filled": -5.35, "lowest_empty": -4.64}}, "dipole_e_Å": -0.36, "positions_Å": "Si39 9.75 5.63 21.78; Si43 9.75 9.97 21.78; Pb59 9.86 7.80 20.32; Si75 7.61 7.80 18.99; Si76 12.01 7.80 18.93"}, {"state": "Pb in the sixth atomic layer", "formula": "PbSi₂₂₃H₃₂", "forms_relaxed_by_dft": 2, "bonded_neighbours_Å": {"Pb87": "Si102 2.58, Si71 2.59, Si75 2.59, Si103 2.60"}, "loewdin_charges_e": {"Pb87": 0.08, "mean of all atoms": 0.04}, "gap_eV": {"r²SCAN+rVV10": 0.41, "HSE06-D3(BJ)": 0.79}, "band_edges_from_the_vacuum_eV": {"r²SCAN+rVV10": {"highest_filled": -5.25, "lowest_empty": -4.84}, "HSE06-D3(BJ)": {"highest_filled": -5.41, "lowest_empty": -4.63}}, "dipole_e_Å": -0.33, "positions_Å": "Si71 7.71 3.72 19.19; Si75 7.77 7.99 19.21; Pb87 7.76 5.86 17.73; Si102 5.67 5.85 16.21; Si103 9.93 5.85 16.30"}, {"state": "Pb in the ninth atomic layer", "formula": "PbSi₂₂₃H₃₂", "forms_relaxed_by_dft": 2, "bonded_neighbours_Å": {"Pb139": "Si122 2.58, Si151 2.59, Si155 2.59, Si123 2.59"}, "loewdin_charges_e": {"Pb139": 0.08, "mean of all atoms": 0.04}, "gap_eV": {"r²SCAN+rVV10": 0.41, "HSE06-D3(BJ)": 0.79}, "band_edges_from_the_vacuum_eV": {"r²SCAN+rVV10": {"highest_filled": -5.25, "lowest_empty": -4.84}, "HSE06-D3(BJ)": {"highest_filled": -5.42, "lowest_empty": -4.63}}, "dipole_e_Å": -0.33, "positions_Å": "Si122 5.66 7.80 15.14; Si123 9.93 7.80 15.20; Pb139 7.82 7.80 13.71; Si151 7.81 5.68 12.23; Si155 7.81 9.92 12.23"}]}, "run_times": ["r²SCAN+rVV10 relaxation in our DFT code, with the learned potential PET-MAD choosing the steps, 18 runs (256 atoms): 170 to 1,035 s each on 16 vCPUs (AMD EPYC, Intel Xeon).", "r²SCAN+rVV10 single point in our DFT code, with a search for lower electronic states, 18 runs (256 atoms): 386 to 1,369 s each on 16 vCPUs (AMD EPYC, Intel Xeon, Intel Xeon 6975P-C).", "rev-vdW-DF2 single point in our DFT code, with a search for lower electronic states, 8 runs (256 atoms): 148 to 457 s each on 16 vCPUs (AMD EPYC, Intel Xeon, Intel Xeon 6975P-C).", "RPBE single point in our DFT code, with a search for lower electronic states, 8 runs (256 atoms): 110 to 339 s each on 16 vCPUs (AMD EPYC, Intel Xeon).", "a run of our DFT code that needed more memory, 6 runs (256 atoms): 633 to 1,645 s each on 16 vCPUs (AMD EPYC, Intel Xeon, Intel Xeon 6975P-C).", "HSE06-D3(BJ) single point in our DFT code, with a search for lower electronic states, 5 runs (256 atoms): 635 to 1,253 s each on 32 vCPUs (AMD EPYC, Intel Xeon).", "HSE06-D3(BJ) single point in our DFT code, with a search for lower electronic states, 2 runs (256 atoms): 1,226 to 1,523 s each on 16 vCPUs (AMD EPYC).", "HSE06-D3(BJ) single point in our DFT code, with a search for lower electronic states (256 atoms): 35 s on one H100."]}